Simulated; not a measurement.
{"formula": "Au(SeO3)Cl", "space_group": "P-1", "property": "point defect", "of": {"defect": "interstitial H"}, "method": {"name": "r²SCAN+rVV10 supercell at one k-point, searched from several starting structures in PBEsol, corrected for its size, and set against HSE06's band edges", "program": "VASP 6.6.1, with our DFT code for the band edges and the permittivity, our DFT code for the search for higher spins, and pydefect 0.10.1 for the correction"}, "notes": ["Charges from +1 to −1 were calculated, in a supercell of 72 atoms whose images lie 10.8 Å apart. There, at one mean-value k-point, away from Γ, VASP relaxed 13 defect structures with PBEsol, and then, with r²SCAN+rVV10, the best at each charge that the defect held. A relaxation stops, often at its first step in the second functional, once it is predicted to gain under 4 meV more in the first or 8 meV in the second, and that gain is counted. One that runs out of steps may have up to 50 meV left. The size correction (after Kumagai and Oba) uses a static permittivity of 4.0 to 8.3 by axis.", "Only its likeliest places were calculated, so a lower one may have been missed. Only the nearest neighbours are listed, so longer bonds may be left out. HSE06 often makes so wide a gap too narrow, by a few tenths of an eV or, in the widest, by over 2 eV, so levels may lie further from one edge or both than is given, and one just inside the true gap may be missed. The edges' error also passes into the formation energies of charged states, and of those with a shallow or localised carrier.", "The remaining notes are on the crystal's structure and ground state.", "In our tests on compounds of Rh, Ir, Pd, Pt or Au with oxygen or a halogen, the gap in r²SCAN+rVV10 was typically 30 to 50% narrower than HSE06's, which may itself be too wide."], "values": {"host_band_gap_eV": 2.75, "stable_charges": null, "transition_levels": [{"charges": "+1/0", "above_valence_band_eV": 1.9, "below_conduction_band_eV": 0.85}], "formation_energy_with_fermi_level_at_valence_band_top_eV": {"+1": -0.96, "0": 0.94}, "formation_energy_with_fermi_level_in_mid_gap_eV": 0.41, "growth_for_these_energies": {"chemical_potentials_from_elements_at_0_K_eV": {"H": -1.37}, "in_equilibrium_with": ["elemental Au", "solid AuCl₂ from the Materials Project", "solid SeO₂ from the Materials Project", "solid H₂SeO₃ from the Materials Project"]}, "unpaired_electrons": {"+1": 0, "0": 1}, "capture_of_a_carrier": {"charge_before": 0, "captures": "hole", "zero_phonon_line_eV": 1.9, "relaxation_energy_eV": 0.48, "mean_phonon_energy_meV": 65, "huang_rhys_factor": null, "classical_barrier_to_nonradiative_capture_eV": null, "emission_peak_if_radiative_eV": 1.42, "emission_width_at_300_K_eV": 0.45}}, "structure": {"cell": {"a": 4.171, "b": 9.725, "c": 10.543, "alpha": 80.25, "beta": 87.65, "gamma": 86.92}, "sites": [["Au", "1a", 0, 0, 0], ["Au", "1b", 0, 0, 0.5], ["Au", "2i", 0.003, 0.5801, 0.1864], ["Se", "2i", 0.2212, 0.7134, 0.8982], ["Se", "2i", 0.3072, 0.1337, 0.7263], ["Cl", "2i", 0.2719, 0.1992, 0.432], ["Cl", "2i", 0.357, 0.497, 0.654], ["O", "2i", 0.0288, 0.7628, 0.2457], ["O", "2i", 0.0864, 0.0043, 0.6831], ["O", "2i", 0.0695, 0.3982, 0.1261], ["O", "2i", 0.0886, 0.1706, 0.0699], ["O", "2i", 0.3447, 0.6468, 0.0502], ["O", "2i", 0.3766, 0.0459, 0.8788]], "relaxed_in": "r²SCAN+rVV10", "starting_structure": "a measured one from the Crystallography Open Database"}, "ground_state": {"method": "r²SCAN+rVV10", "program": "our DFT code", "energy_above_hull_meV_per_atom": 0, "magnetic_order": "none"}, "notes_on_the_results": {"notes": ["Aligned by the mean electrostatic potential, HSE06's valence-band top lies 0.65 eV below r²SCAN+rVV10's, and its conduction-band bottom 0.46 eV above r²SCAN+rVV10's, whose gap is 1.65 eV with the supercell's settings. These values leave out spin–orbit coupling, which hardly changes the ground state's gap. Unless it is said below, a deep level stays put while those edges move, so its depth changes by that edge's shift.", "At a charge of +1, it has 1 O at 1.07 Å. At a charge of 0, with one unpaired electron and 47% of the atoms' spin on one Au, it has 1 O at 1.05 Å.", "By these energies the crystal can't form from Cl₂ and O₂ at 1000 K and 1 bar (−1.20 eV for Cl and −1.10 eV for O), so the growth that needs the least of those gases is taken, whether or not it is the best. From H₂ gas at 1000 K and 1 bar, whatever else that would form, H⁺ costs −1.62 eV with the Fermi level at the valence-band top.", "Where a closed shell's last filled and first empty orbitals lay close in energy and were at least partly localised, our DFT code relaxed it in r²SCAN+rVV10 both without spin and as a triplet. For the charge of −1, where they lay 0.08 eV apart, the triplet puts an electron into the conduction band, and so isn't counted as a state of the defect; its total energy is 0.05 eV lower than the closed shell's. With the true, wider gap the defect might hold such a triplet, so the spin at −1 is unsure in r²SCAN+rVV10. No state with opposed spins and no net moment was sought.", "For the charge of −1 the higher spin is passed over only for how its spread carriers are counted. With the true, wider gap the defect might hold them otherwise than in r²SCAN+rVV10, and that spin might then be the lower. So the energy at a charge of −1 turns on that, and isn't settled. That leaves the list of stable charges unsettled.", "At a charge of 0 the defect can capture a hole from the valence-band top, which frees 1.90 eV. The atoms then move, by 3.6 amu^½ Å in mass-weighted distance, and give 0.48 eV to phonons, so the emission peaks at 1.42 eV. Of that relaxation, 0.09 eV is the correction for the cell's size, mostly for the ions' polarisation beyond it. The motion and its forces are only those within the cell. By the forces that set off that motion, the phonons' mean energy is 65 meV. That makes the band 0.42 eV wide at half its height in the cold, and 0.45 eV at 300 K. The classical barrier to capture and the Huang–Rhys factor are too sensitive to the small forces that were left on the initial structure to be given. Any error in HSE06's gap passes into these energies. Stiff modes rule the phonons' mean energy, and far softer ones the atoms' motion, so a Huang–Rhys factor made from that energy couldn't be trusted. In our tests in GaN, this method's emission peaks were 0.15 to 0.9 eV too low.", "In r²SCAN+rVV10 the lowest state at a charge of −1 came from the proton's own structure, and lies 1.11 eV below the best from the other starting structures. From +1 to that state the H stays bonded to O, and the highest filled orbital then has its largest share, 25%, on one Au.", "This method gives each carrier all of its band edge's move from r²SCAN to HSE06, or none of it, though a carrier may really take a part. Carriers in a wide orbital are given all of it, which raises the calculated state by 0.9 eV at a charge of −1, and may be too much. So the energy at a charge of −1 turns on that, and isn't settled.", "These numbers aren't settled, and are only for information. The charges that came out stable are +1 and 0. With the Fermi level at the valence-band top, the formation energy came out at 4.50 eV at a charge of −1.", "Steam and hydrogen's other gaseous compounds are counted only as solids at 0 K, so in a crystal that hydrogen reduces easily the true formation energy is higher. With the Fermi level less than 0.96 eV above the valence-band top its energy is below zero, so it would form until it had pushed the Fermi level back."], "on_the_method": {"known_error": "This sort of defect wasn't checked systematically, but donors' levels deeper than 0.1 eV were 0.4 eV from measured ones on average, and anion vacancies' 0.6 eV; formation energies were 0.5 eV off for Schottky and Frenkel pairs, nearly all in halides, and a like calculation of neutral oxygen vacancies was 0.8 eV off."}}, "run_times": {"this_property": ["Our DFT code, r²SCAN single point (24 atoms, 24 k-points): 25 s on 4 vCPUs (AMD EPYC).", "Our DFT code, r²SCAN single point (24 atoms, 96 k-points): 20 s on 16 vCPUs (AMD EPYC).", "Our DFT code, r²SCAN single point with band energies, 3 runs (24 atoms, 24 k-points): from 13 s (bands at 30 k-points) to 21 s (bands at 109 k-points) on 16 vCPUs (AMD EPYC), summing to 54 s.", "Our DFT code, HSE06 single point with band energies (24 atoms, 24 k-points, bands at 1 k-point): 4.6 min on 16 vCPUs (Intel Xeon).", "Our DFT code, r²SCAN single point with band energies (24 atoms, 56 k-points, bands at 4 k-points): 14 s on 16 vCPUs (Intel Xeon).", "Our DFT code, r²SCAN DFPT Γ-point phonons, permittivity and Born charges with their ground state (24 atoms, 40 k-points, further k-points of its own for the field's response): 4.0 min on 16 vCPUs (Intel Xeon).", "pydefect, finite-size charge corrections, 17 runs: 2 to 3 s each on 4 vCPUs (AMD EPYC), summing to 39 s.", "Our DFT code, r²SCAN+rVV10 relaxation of a supercell's atoms, to compare its spins, 2 runs (73 atoms, 1 k-point, 5 steps): 2.6 min and 8.5 min (spin-polarised) on 4 vCPUs (Intel Xeon).", "Its runs, timed or not, include those on the perfect crystal, and any on an element, but not those behind its hull of competing phases."]}}